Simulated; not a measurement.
{"formula": "Sr2VF6", "space_group": "P2_1/c", "property": "relaxed structure and formation energy", "method": {"name": "r²SCAN+U (U = 1 eV on V)", "program": "dft", "known_error": "On oxides and halides with a U in our tests, it missed measured formation enthalpies by 0.03 eV per atom and volumes by 1% on average. Its competing phases and elements may have used any of our builds. Put on one zero, their energies agreed within 0.13 meV per atom in nine of ten, but about one magnetic run in fifty ended in another state."}, "notes": ["A learned potential took the relaxation's first steps, and DFT finished it. No distortion of lower symmetry was looked for, except any that an order of spins or orbitals brings, so the crystal may be unstable against one.", "The hull is built from a list of measured and predicted phases of these elements, in the same method. Most of those were relaxed by a learned potential and then loosely by DFT, which in a few left the potential's cell as it was.", "The energies of the metals with a U, and of O₂, F₂ and Cl₂, each have a shift that is fitted to measured formation enthalpies.", "In our tests on fluorides of Cr and Co, the method favoured the metal's higher valence by about 0.2 eV per metal atom, which bears on the energy above the hull.", "A label such as F1 counts that element's sites, in the structure's order.", "The formation energy is relative to fcc Sr (ferromagnetic in r²SCAN, unlike the real metal; the moments lower that metal by about 8 meV per Sr atom), V's fitted energy and F₂'s fitted energy.", "Our list of phases has no other structure of this formula, so none was compared.", "In our tests on five chlorides and bromides, the gap in r²SCAN with a U was up to 1.5 eV too narrow. We have tested no fluoride, whose gap may be several eV too narrow.", "r²SCAN+U can choose the wrong magnetic order, or give one to a crystal that really has none."], "caution": "Some of these results are doubtful; see the notes after them.", "values": {"formation_energy_eV_per_atom": -3.769, "energy_above_hull_meV_per_atom": 67, "band_gap_eV": 2.87, "gap_is_direct": true, "least_direct_gap_eV": 2.87, "density_g_per_cm3": 4.17, "volume_Å3_per_atom": 15.05, "magnetic_order": "ferromagnetic", "kind_of_order_is_decided_in_this_method": false, "net_moment_μB_per_formula_unit": 3.0, "dimensions_of_bonding": 3, "is_polar": false, "nearest_neighbours_Å": {"V–F": 2.04, "Sr–F": 2.44}, "neighbours": {"Sr": "8 F at 2.44 to 2.69 Å [1 more F at 3.33 Å]", "V": "6 F (2 at 2.04, 2 at 2.06 and 2 at 2.09 Å) [VF₆ octahedron, angles 86 to 94°]", "F1": "1 V at 2.04 Å and 2 Sr at 2.44 and 2.45 Å", "F2": "1 V at 2.09 Å and 3 Sr (1 at 2.51, 1 at 2.68 and 1 at 2.69 Å)", "F3": "1 V at 2.06 Å and 3 Sr (1 at 2.46, 1 at 2.57 and 1 at 2.62 Å)"}, "shortest_distances_of_other_pairs_Å": {"Sr–V": 3.21, "Sr–Sr": 3.98}, "lowest_mixture_of_other_formulas": [{"formula": "SrF2", "space_group": "Fm-3m", "share_of_atoms": 0.667, "formation_energy_eV_per_atom": -4.254, "structure_is_from": "the Materials Project"}, {"formula": "VF2", "space_group": "P4_2/mnm", "share_of_atoms": 0.333, "formation_energy_eV_per_atom": -2.998, "structure_is_from": "the Materials Project"}], "energy_above_that_mixture_meV_per_atom": 67}, "structure": {"cell": {"a": 5.403, "b": 6.552, "c": 9.049, "beta": 122.24}, "sites": [["Sr", "4e", 0.2809, 0.1026, 0.7406], ["V", "2a", 0, 0, 0], ["F", "4e", 0.1264, 0.0501, 0.2533], ["F", "4e", 0.1995, 0.7137, 0.0645], ["F", "4e", 0.372, 0.1514, 0.0532]], "relaxed_in": "r²SCAN+U (U = 1 eV on V)", "before_relaxation": {"source": "a calculated one from the Alexandria database", "space_group": "P2_1/c", "cell": {"a": 5.767, "b": 6.357, "c": 9.484, "beta": 120.87}, "sites": [["Sr", "4e", 0.2961, 0.0923, 0.7567], ["V", "2a", 0, 0, 0], ["F", "4e", 0.079, 0.0707, 0.2349], ["F", "4e", 0.2402, 0.7227, 0.0881], ["F", "4e", 0.3545, 0.1621, 0.0538]]}}, "notes_on_the_results": {"notes": ["Another state ties with parallel spins, which are shown by convention.", "The lowest orders that were compared lie within 1 meV per magnetic atom of each other, so in this method the crystal would order only below about 10 K, if at all, unless other pairs of spins couple more strongly.", "Through its 8 F, Sr shares a face with 1 V, edges with 4 Sr and 2 V, and corners with 6 Sr and 1 V. Through its 6 F, V shares faces with 2 Sr, edges with 4 Sr, and corners with 2 Sr.", "The magnetic order is undecided, since the lowest states are too close to rank with confidence.", "The gap depends on the order: in r²SCAN+U and on the same k-points, another state, with opposed spins and no net moment, has a gap that is 0.10 eV wider.", "Occupations of the d shells' natural orbitals, out of 1 for each spin, with U = 1 eV on V: V, majority 1.00, 0.99 × 2, 0.13, 0.12 and minority 0.11, 0.10, 0.04 × 3.", "The band gap is direct, at Γ. Both edges of the gap belong to the majority spin."]}, "run_times": {"relaxation_and_ground_state": ["The learned potential PET-OMat, first guess at the structure, which DFT may not use (18 atoms): 15 s on 4 vCPUs (AMD EPYC).", "r²SCAN+U single point, 6 runs (18 atoms): from 7 s (36 k-points, light settings) to 12 s (36 k-points, spin-polarised) on 4 vCPUs (AMD EPYC), summing to 61 s.", "r²SCAN+U single point, 16 runs (spin-polarised): from 6 s (18 atoms, 36 k-points, light settings) to 22 s (36 atoms, 72 k-points) on 16 vCPUs (AMD EPYC), summing to 3.4 min.", "r²SCAN+U relaxation, 2 runs (18 atoms, 36 k-points, spin-polarised): 9 s (2 steps) and 15 s (7 steps) on 16 vCPUs (AMD EPYC).", "r²SCAN+U single point with band energies, 2 runs (18 atoms, 144 k-points, spin-polarised): 18 s (bands at 21 k-points) and 30 s (bands at 88 k-points) on 16 vCPUs (AMD EPYC).", "Together these used 78 vCPU-minutes."]}}